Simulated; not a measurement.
{"formula": "YAsTe", "space_group": "Pnma", "property": "orbital make-up of the electronic states", "method": {"name": "r²SCAN+rVV10, with Löwdin's projections of the states", "program": "our DFT code", "known_error": "In our tests on 61 crystals, our DFT code and VASP agreed within 0.05 eV on a centre and 1 point on a share nine times in ten, but another choice of orbitals often changes a share by 10 to 60% of itself, and typically moves a centre by 0.1 eV, or by 0.3 for an early metal's d and 0.7 for a metal's p."}, "notes": ["Our DFT code projects the states on free atoms' orbitals, made orthogonal by Löwdin's method, and our own script averages over energy, so counts and shares are approximate.", "A shell's centre is the mean energy of the middle 80% of its filled states, over all its element's atoms, and its marks are the means around their 10% and 90% points. Its count includes its share of the bonds, so a formally empty shell has one too.", "Energies are from the valence-band top, and states are counted down to −17 eV. A shell may have gaps between its marks, so its centre is a mean and needn't be a level. Weight in a distant band can pull a mark far out, and the centre too.", "The shares of the highest filled and the lowest empty state are means over any states that are degenerate with them. Those within 0.3 eV can differ, since a flatter band nearby can outweigh that state.", "The rest of the states lies in shells that aren't named, such as most elements' outer s, or in no orbital, as between the atoms. Most metals' empty p shells aren't projected on, so their neighbours' counts and shares take in part of that weight.", "The d shell of Y is wide enough to take in part of the neighbours' states, so its weight in the filled states can be too high.", "These states are calculated without spin–orbit coupling, which would split Te 5p."], "caution": "The crystal's structure or ground state is in some doubt; see the notes after the results.", "values": {"filled_shells": {"Y 4d": {"electrons_per_atom": 2.0, "centre_eV": null, "lower_mark_eV": null, "upper_mark_eV": -1.1}, "As 4s": {"electrons_per_atom": 1.7, "centre_eV": -10.76, "lower_mark_eV": -13.1, "upper_mark_eV": -5.6}, "As 4p": {"electrons_per_atom": 3.4, "centre_eV": -3.1, "lower_mark_eV": -6.8, "upper_mark_eV": -1.1}, "Te 5s": {"electrons_per_atom": 1.7, "centre_eV": -11.25, "lower_mark_eV": -11.9, "upper_mark_eV": -9.6}, "Te 5p": {"electrons_per_atom": 4.5, "centre_eV": -2.79, "lower_mark_eV": -4.7, "upper_mark_eV": -1.2}}, "shares_within_0.3_eV_of_the_valence_band_top_percent": {"As 4p": 41, "Te 5p": 36, "Y 4d": 12, "As 4s": 5, "Te 5s": 2, "the rest": 4}, "shares_within_0.3_eV_of_the_conduction_band_bottom_percent": {"Y 4d": 38, "As 4p": 36, "Te 5p": 12, "As 4s": 5, "Te 5s": 2, "the rest": 8}, "shares_of_the_highest_filled_state_percent": {"Te 5p": 40, "As 4p": 39, "Y 4d": 8, "As 4s": 6, "Te 5s": 2, "the rest": 5}, "shares_of_the_lowest_empty_state_percent": {"As 4p": 42, "Y 4d": 32, "As 4s": 9, "Te 5p": 7, "Te 5s": 1, "the rest": 9}}, "structure": {"cell": {"a": 7.527, "b": 4.043, "c": 9.901}, "sites": [["Y", "4c", 0.2308, 0.25, 0.1587], ["As", "4c", 0.096, 0.25, 0.4607], ["Te", "4c", 0.085, 0.25, 0.8516]], "relaxed_in": "r²SCAN+rVV10", "starting_structure": "a calculated one, made by putting other elements into a structure from the Materials Project or the Crystallography Open Database and relaxing it with the learned potential PET-OMat"}, "ground_state": {"method": "r²SCAN+rVV10", "program": "our DFT code", "energy_above_hull_meV_per_atom": 0, "magnetic_order": "none"}, "repeats": [{"of": "the analysis of the shells", "report": ["Where the record gives no value, any figure that this repeat has for it isn't a value either.", "Our own script projected VASP's r²SCAN+rVV10 states of our DFT code's structure on free atoms' orbitals, made orthogonal by Löwdin's method, so counts and shares are approximate.", "Filled states per atom, of the shells that this analysis covers, with their centre, and in brackets their mean energies around the 10% and the 90% mark: Y 4d, 2.0 electrons at −3.16 eV (−9.94 to −1.11); As 4s, 1.7 electrons at −10.77 eV (−13.06 to −5.66); As 4p, 3.4 electrons at −3.09 eV (−6.68 to −1.10); Te 5s, 1.7 electrons at −11.24 eV (−11.84 to −9.49); Te 5p, 4.4 electrons at −2.77 eV (−4.72 to −1.18).", "Energies are from the valence-band top, and states are counted down to −17 eV. A shell may have gaps between its marks, and a little weight in a distant band can pull either one far out. The d shell of Y is wide enough to take in part of its neighbours' states, so its count can be too high."]}, {"of": "the analysis of the band edges", "report": ["Where the record gives no value, any figure that this repeat has for it isn't a value either.", "Our own script projected VASP's r²SCAN+rVV10 states of our DFT code's structure on free atoms' orbitals, made orthogonal by Löwdin's method, so counts and shares are approximate.", "States within 0.3 eV of the valence-band top: 41% As 4p, 35% Te 5p, 12% Y 4d, 5% As 4s, 2% Te 5s and 4% in other orbitals. The highest filled state itself is 39% As 4p, 39% Te 5p, 8% Y 4d, 6% As 4s, 2% Te 5s and 5% in other orbitals. The d shell of Y is wide enough to take in part of its neighbours' states, so its share can be too high.", "States within 0.3 eV of the conduction-band bottom: 38% Y 4d, 36% As 4p, 11% Te 5p, 5% As 4s, 2% Te 5s and 8% in other orbitals. The lowest empty state itself is 43% As 4p, 33% Y 4d, 8% As 4s, 7% Te 5p, 1% Te 5s and 9% in other orbitals.", "The analysis covers only Y 4d, As 4s, As 4p, Te 5s and Te 5p, so any other shell, such as the s of Y, counts among the other orbitals, however large its part."]}], "notes_on_the_results": {"notes": ["Part of Y 4d lies far down, among the s bands, which pull its lower mark down to −10.1 eV, and can pull its centre too, which comes out at −3.19 eV, so neither is given as a value.", "The remaining notes are on the crystal's structure and ground state.", "In r²SCAN+rVV10, a gap as narrow as this crystal's is often half the real one, or less."]}, "run_times": {"this_property": ["Our DFT code, r²SCAN+rVV10 single point with density of states (12 atoms, 84 k-points, 672-point k-mesh for the density of states): 30 s on 16 vCPUs (AMD EPYC)."]}}